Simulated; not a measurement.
{"formula": "Nb4SnB3", "space_group": "P6_3/mmc", "property": "plasma frequency and Fermi velocity", "method": {"name": "r²SCAN", "program": "The DFT code and BoltzTraP2 26.3.1", "known_error": "In our tests on 28 metals, its plasma frequencies missed the measured ones by 13% in the median and were mostly too high, most of all in the magnets Fe and FeSn, at 1.7 and 2.6 times the measured."}, "notes": ["BoltzTraP2 interpolated the bands from 588 irreducible k-points. The sums over the Fermi surface are at 300 K, without spin–orbit coupling. The plasma frequency is Drude's, unscreened. All electrons are taken to have one mean free path λ, which isn't calculated. Correlations that make electrons heavier are left out."], "values": {"plasma_frequency_eV": 3.66, "rms_fermi_velocity_1e5_m_per_s": 5.75, "resistivity_times_mean_free_path_1e-16_ohm_m2": 23.9, "lowest_plasma_frequency_eV": 2.82, "highest_plasma_frequency_eV": 4.01, "resistivity_times_mean_free_path_along_best_axis_1e-16_ohm_m2": 20.1, "resistivity_times_mean_free_path_along_worst_axis_1e-16_ohm_m2": 38.8}, "structure": {"cell": {"a": 3.285, "c": 24.518}, "sites": [["Nb", "4e", 0, 0, 0.1571], ["Nb", "4f", "1/3", "2/3", 0.0526], ["Sn", "2c", "1/3", "2/3", 0.25], ["B", "2a", 0, 0, 0], ["B", "4f", "1/3", "2/3", 0.6085]], "relaxed_in": "r²SCAN", "starting_structure": "a calculated one from the Open Quantum Materials Database"}, "ground_state": {"method": "r²SCAN", "program": "dft", "energy_above_hull_meV_per_atom": 91, "magnetic_order": "none"}, "notes_on_the_results": {"notes": ["The plasma frequency is 4.01 eV in the ab plane and 2.82 along c, with a root mean square of 3.66. On their own k-mesh, these sums have 0.22 states per eV and atom at the Fermi level.", "The resistivity times λ is 20.1 × 10⁻¹⁶ Ω m² in the ab plane and 38.8 along c, with a harmonic mean of 23.9."]}, "run_times": {"this_property": ["r²SCAN single point with band energies, 7 runs (16 atoms, 288 k-points): from 6 s (bands at 48 k-points) to 33 s (bands at 588 k-points) on 16 vCPUs, summing to 1.9 min.", "BoltzTraP2, band interpolation and Boltzmann transport, 4 runs (16 atoms, 9 bands): from 10 s (48 irreducible k-points) to 12 s (588 irreducible k-points) on 4 vCPUs (AMD EPYC), summing to 44 s.", "Together these used 33 vCPU-minutes."]}}